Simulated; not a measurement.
{"formula": "NaLiPu2Br8", "space_group": "P2/m", "property": "orbital make-up of the electronic states", "method": {"name": "r²SCAN+U (U = 1 eV on Pu), with Löwdin's projections of the states", "program": "dft", "known_error": "We haven't tested it with a U on an f shell, and without a U another choice of orbitals often changes a share by 10 to 60% of itself, and typically moves a centre by 0.1 eV, or by 0.3 for an early metal's d and 0.7 for a metal's p."}, "notes": ["The DFT code projects the states on free atoms' orbitals, made orthogonal by Löwdin's method, and our own script averages over energy, so counts and shares are approximate.", "A shell's centre is the mean energy of the middle 80% of its filled states, over all its element's atoms, and its marks are the means around their 10% and 90% points. Its count includes its share of the bonds, so a formally empty shell has one too.", "Energies are from the valence-band top, and states are counted down to −12 eV, or −17 for Pu 6d and Br 4p. A shell may have gaps between its marks, so its centre is a mean and needn't be a level. Weight in a distant band can pull a mark far out, and the centre too.", "The U lowers the filled states of the shell that it acts on and raises the empty ones, so these figures depend on its size.", "In reality the 5f states of Pu are much changed by spin–orbit coupling and by correlation, which are left out, so their figures are only a rough guide.", "The shares of the highest filled and the lowest empty state are means over any states that are degenerate with them. Those within 0.3 eV can differ, since a flatter band nearby can outweigh that state.", "The rest of the states lies in shells that aren't named, such as most elements' outer s, or in no orbital, as between the atoms. Most metals' empty p shells aren't projected on, so their neighbours' counts and shares take in part of that weight.", "The d shell of Pu is wide enough to take in part of the neighbours' states, so its weight in the filled states can be too high.", "These states are calculated without spin–orbit coupling, which would split Br 4p.", "The remaining notes are on the crystal's structure and ground state.", "With spin–orbit coupling a gap in r²SCAN+U is usually too narrow, so it needn't be nearer the real one than the gap without.", "r²SCAN+U can choose the wrong magnetic order, or give one to a crystal that really has none."], "caution": "The crystal's structure or ground state is in some doubt; see the notes after the results.", "structure": {"cell": {"a": 6.595, "b": 8.74, "c": 6.886, "beta": 93.39}, "sites": [["Na", "1a", 0, 0, 0], ["Li", "1b", 0, 0.5, 0], ["Pu", "2l", 0.5, 0.2538, 0.5], ["Br", "2m", 0.2735, 0, 0.6596], ["Br", "2n", 0.2679, 0.5, 0.6658], ["Br", "4o", 0.2258, 0.2641, 0.1668]], "relaxed_in": "r²SCAN+U (U = 1 eV on Pu)", "starting_structure": "a calculated one from the Alexandria database"}, "values": {"filled_shells": {"Pu 6d": {"electrons_per_atom": 1.8, "centre_eV": null, "lower_mark_eV": null, "upper_mark_eV": -1.6}, "Pu 5f": {"electrons_per_atom": 5.3, "centre_eV": -0.6, "lower_mark_eV": -1.8, "upper_mark_eV": 0.0}, "Br 4p": {"electrons_per_atom": 5.4, "centre_eV": -1.95, "lower_mark_eV": -3.1, "upper_mark_eV": -1.0}}, "shares_within_0.3_eV_of_the_valence_band_top_percent": {"Pu 5f": 85, "Br 4p": 14, "the rest": 1}, "shares_within_0.3_eV_of_the_conduction_band_bottom_percent": {"Pu 5f": 92, "Br 4p": 6, "the rest": 1}, "shares_of_the_highest_filled_state_percent": {"Pu 5f": 85, "Br 4p": 14, "the rest": 1}, "shares_of_the_lowest_empty_state_percent": {"Pu 5f": 96, "Br 4p": 3}}, "ground_state": {"method": "r²SCAN+U", "program": "dft", "energy_above_hull_meV_per_atom": 29, "magnetic_order": "antiferromagnetic", "kind_of_order_is_decided_in_this_method": false}, "notes_on_the_results": {"notes": ["Part of Pu 6d lies far down, among the s bands, which pull its lower mark down to −14.2 eV, and can pull its centre too, which comes out at −4.53 eV, so neither is given as a value.", "The remaining notes are on the crystal's structure and ground state.", "The ground state's moments on plutonium are the spins alone, without the orbital moments that spin–orbit coupling brings. The real moments on plutonium, and their order, may be quite different, or they may vanish.", "The magnetic order is undecided, since the lowest states are too close to rank with confidence.", "An order of the f orbitals shifts atoms by up to 0.02 Å, which is averaged out in the structure that is given.", "The electrons with a U may settle in several states, and this is the lowest that a search found in this cell."]}, "run_times": {"this_property": ["r²SCAN+U single point with density of states (24 atoms, 36 k-points, 280-point k-mesh for the density of states, spin-polarised): 7.0 min on 16 vCPUs (Intel Xeon)."]}}